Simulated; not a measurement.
{"formula": "Ag2MgPdF6", "space_group": "C2/m", "property": "band gap", "method": {"name": "HSE06, without phonons or spin–orbit coupling, but for the values that name the coupling", "program": "dft", "known_error": "We have no test on such crystals, and in our tests on nine compounds of Pd, Pt or Ir without moments, none an oxide, fluoride or chloride, HSE06 missed the measured gap by 0.3 eV on average, either way."}, "notes": ["If this gap lies between the filled and the empty d levels of Pd, excitations within that shell can absorb light far below it.", "Coordinates of k are in the reciprocal axes of the conventional cell."], "structure": {"cell": {"a": 10.553, "b": 5.428, "c": 4.789, "beta": 106.04}, "sites": [["Ag", "4i", 0.282, 0, 0.7692], ["Mg", "2a", 0, 0, 0], ["Pd", "2d", 0, 0.5, 0.5], ["F", "4i", 0.1695, 0, 0.2862], ["F", "8j", 0.0799, 0.2562, 0.8008]], "relaxed_in": "r²SCAN", "starting_structure": "a calculated one from the Alexandria database"}, "values": {"band_gap_eV": 3.21, "gap_type": "indirect", "valence_top_at": "zone-boundary point k = (1, 0, −0.5)", "conduction_bottom_at": "zone-boundary point k = (0.5, 0.5, 0)", "least_direct_gap_eV": 3.29, "least_direct_gap_at": "zone-boundary point k = (0.5, 0.5, 0)", "band_gap_with_spin_orbit_eV": 3.19}, "ground_state": {"method": "r²SCAN", "program": "dft", "energy_above_hull_meV_per_atom": 29, "band_gap_eV": 1.47, "magnetic_order": "none"}, "notes_on_the_results": {"notes": ["The gap with spin–orbit coupling is HSE06's, less the 0.02 eV that the coupling takes from the gap in r²SCAN on this structure."]}, "run_times": {"this_property": ["HSE06 single point with band energies (10 atoms, 135 k-points, bands at 8 k-points): 32 s on 16 vCPUs (AMD EPYC).", "r²SCAN+SOC single point with band energies (10 atoms, 75 k-points, with a search for the band edges over many further k-points): 11 s on 16 vCPUs (AMD EPYC).", "Together these used 11 vCPU-minutes.", "Of these, the runs added for a study of the band edges with spin–orbit coupling (methods run: r²SCAN+SOC) used 2.9 vCPU-minutes.", "A calculation may also rest on runs that weren't added for it."]}}